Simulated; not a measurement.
{"formula": "PbO", "space_group": "P2_12_12_1", "property": "band gap", "method": {"name": "HSE06, without phonons or spin–orbit coupling, but for the values that name the coupling", "program": "dft", "known_error": "In our tests on 56 compounds of Tl, Pb or Bi, HSE06 without spin–orbit coupling missed the measured gap by 0.5 eV on average, and was usually too wide."}, "notes": ["HSE06's band edges were sought on its k-mesh, at points where the ground state's bands lie at or near their edges, and where its own levels pointed to a narrower gap. So a place that symmetry doesn't fix is usually taken from those bands, and is only rough.", "The change that spin–orbit coupling makes to the gap is from HSE06 made self-consistent with it.", "In our tests on 16 gaps under 4 eV, HSE06 with the coupling was 0.2 eV narrower than measured on average, and it can be 1 eV narrower in an ionic crystal.", "Coordinates of k are in the reciprocal axes of the conventional cell."], "caution": "The crystal's structure or ground state is in some doubt; see the notes after the results.", "values": {"band_gap_eV": 2.78, "gap_type": "indirect", "valence_top_at": "near k = (0, 0.33, 0)", "conduction_bottom_at": "near k = (0.39, 0.4, 0)", "least_direct_gap_eV": 2.95, "least_direct_gap_at": "near k = (0.35, 0.43, 0)", "band_gap_with_spin_orbit_eV": 2.6, "least_direct_gap_with_spin_orbit_eV": 2.75}, "measured": ["Measured on PbO (tetragonal alpha-PbO, P4/nmm): band gap 1.9 eV (optical measurement).", "Measured on PbO (phase not stated): band gap 2.0 eV (indirect).", "Measured on PbO (tetragonal, P4/nmm): band gap 1.9 eV (indirect).", "Measured on PbO (P4/nmm): smallest direct gap 2.84 eV (300 K, optical absorption)."], "structure": {"cell": {"a": 5.273, "b": 5.539, "c": 10.848}, "sites": [["Pb", "4a", 0.24, 0.0077, 0.0012], ["Pb", "4a", 0.2471, 0.4472, 0.7498], ["O", "4a", 0.1405, 0.9457, 0.2999], ["O", "4a", 0.1473, 0.3674, 0.551]], "relaxed_in": "r²SCAN", "starting_structure": "a calculated one from the Alexandria database"}, "ground_state": {"method": "r²SCAN", "program": "dft", "energy_above_hull_meV_per_atom": 75, "band_gap_eV": 2.3, "band_gap_with_spin_orbit_eV": 2.11, "magnetic_order": "none"}, "notes_on_the_results": {"notes": ["The remaining notes are on the crystal's structure and ground state.", "The crystal lies 75 meV per atom above another structure of this formula, a measured one (COD 9012701) in space group P4/nmm."]}, "run_times": {"this_property": ["HSE06 single point with band energies, 2 runs (16 atoms, bands at 3 k-points): 26 s (18 k-points) and 32 s (32 k-points) on 16 vCPUs (AMD EPYC).", "HSE06+SOC single point with band energies (16 atoms, 18 k-points, bands at 3 k-points): 72 s on 32 vCPUs (AMD EPYC).", "Together these used 54 vCPU-minutes."]}}